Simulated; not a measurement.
{"formula": "SrZr(BO3)2", "space_group": "R-3", "property": "Bader charges", "method": {"name": "r²SCAN, with Bader's analysis of the density", "program": "our DFT code", "known_error": "In our tests on over 100 crystals, our DFT code's and VASP's mean charges of an element differed by 0.01 e in the median, and by about 0.3 e at most, in perchlorates, where our DFT code's match a calculation with all the electrons."}, "notes": ["A Bader charge is not an oxidation state: in a salt it's usually smaller, and in an alloy it also counts how the atoms share the space.", "Our own script averages the atoms' charges, and gives any maximum of the density on a bond between two like atoms of a non-metal or metalloid to those atoms.", "The remaining notes are on the crystal's structure and ground state.", "The gap in r²SCAN is typically 20 to 30% too narrow, by our tests."], "structure": {"cell": {"a": 5.049, "c": 16.655}, "sites": [["Sr", "3a", 0, 0, 0], ["Zr", "3b", 0, 0, 0.5], ["B", "6c", 0, 0, 0.2401], ["O", "18f", 0.0375, 0.4268, 0.908]], "relaxed_in": "r²SCAN", "starting_structure": "a calculated one, made by putting other elements into a structure from the Materials Project or the Crystallography Open Database and relaxing it with the learned potential PET-OMat"}, "values": {"mean_charges_e": {"Sr": 1.7, "Zr": 2.77, "B": 2.42, "O": -1.55}, "mean_basin_volumes_Å3": {"Sr": 17.2, "Zr": 10.0, "B": 1.6, "O": 15.4}}, "ground_state": {"method": "r²SCAN", "program": "our DFT code", "energy_above_hull_meV_per_atom": 0, "magnetic_order": "none"}, "run_times": {"this_property": ["Our DFT code, r²SCAN single point with Bader charges (10 atoms, 320 k-points): 10 s on 4 vCPUs (AMD EPYC)."]}}